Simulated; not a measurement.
{"formula": "Sr3CuIrO6", "space_group": "C2/c", "property": "surface energy and band edges", "of": {"face": "(0 1 0)", "termination": "Sr2O2, with Sr at 0.27 Å beneath it as cut"}, "method": {"name": "r²SCAN on a slab, with HSE06 for the band edges that are marked so", "program": "dft", "known_error": "Magnets with a gap are untested, and on ten faces of other crystals ionisation energies were on average 0.8 eV too low in r²SCAN and 0.4 eV off in HSE06, and up to 1.7 and 1.1 too low."}, "notes": ["The slab was started in the crystal's magnetic order, and no other was tried at the face.", "The moments are sizes, for each element's outermost atoms, however deep those lie. Each is within a sphere whose radius is about 0.4 of its atom's shortest bond, so a change in that bond at the face changes the value by that alone.", "The cut breaks 25.7 Sr–O (2.49 to 2.81 Å) bonds per nm², for the two new faces together.", "The slab's atoms weren't shaken in DFT, so any distortion that orders the orbitals at the face may have been missed. In our tests with a U on six faces whose ions have a choice of orbitals, shaking lowered two surface energies, by 12 and 23%.", "The slab is bare and stoichiometric. A learned potential (PET-OMat) chose its cut and starting positions, from which r²SCAN relaxed it, with its middle held. A reconstruction may have been missed.", "The values leave out spin–orbit coupling.", "The remaining notes are on the crystal's structure and ground state.", "The magnetic orders were compared without spin–orbit coupling, which is strong on Ir, and can change which is lowest.", "r²SCAN can choose the wrong magnetic order, or give one to a crystal that really has none."], "caution": "The crystal's structure or ground state is in some doubt; see the notes after the results.", "values": {"surface_energy_J_per_m2": 1.06, "ionisation_energy_eV": 2.48, "electron_affinity_eV": 2.14, "ionisation_energy_hse06_eV": 3.23, "electron_affinity_hse06_eV": 1.6, "gap_at_face_eV": 0.34, "tensile_surface_stress_averaged_over_directions_N_per_m": 2.0, "outer_atoms_move_out_from_slab_middle_A": {"Sr": -0.15, "O": -0.02}, "moment_within_spheres_of_topmost_atoms_μB": {"Cu": 0.63, "Ir": 0.43}, "their_moment_within_spheres_in_the_crystal_μB": {"Cu": 0.59, "Ir": 0.46}}, "structure": {"cell": {"a": 9.299, "b": 9.75, "c": 6.697, "beta": 91.29}, "sites": [["Sr", "4e", 0, 0.1033, 0.25], ["Sr", "8f", 0.1858, 0.4239, 0.3762], ["Cu", "4e", 0, 0.6875, 0.25], ["Ir", "4c", 0.25, 0.25, 0], ["O", "8f", 0.057, 0.3412, 0.0353], ["O", "8f", 0.1463, 0.0757, 0.9298], ["O", "8f", 0.2109, 0.3178, 0.7159]], "relaxed_in": "r²SCAN", "starting_structure": "a measured one from the Crystallography Open Database", "slab": {"atoms": 110, "thickness_A": 24.4, "surface_cell": {"a": 6.7, "b": 9.3, "gamma": 88.7}}}, "ground_state": {"method": "r²SCAN", "program": "dft", "energy_above_hull_meV_per_atom": 0, "magnetic_order": "antiferromagnetic"}, "notes_on_the_results": {"notes": ["The remaining notes are on the crystal's structure and ground state.", "Without a U, the gap in r²SCAN of a compound with moments on an open d shell can be several times too narrow."]}, "run_times": {"this_property": ["The learned potential PET-OMat, first guess at the structure, which DFT may not use (22 atoms): 11 s on 4 vCPUs (Intel Xeon).", "The learned potential PET-OMat, screening and relaxations of candidate slabs, 3 runs (at most 96 atoms): from 83 s (1 face) to 12 min (15 faces) on 16 vCPUs (AMD EPYC), summing to 19 min.", "r²SCAN relaxation in a fixed cell, 8 runs (spin-polarised, cell with vacuum): from 2.7 min (44 atoms, 16 k-points, 7 steps) to 7.2 min (110 atoms, 12 k-points, 4 steps) on 16 vCPUs (AMD EPYC), summing to 35 min.", "r²SCAN single point, 17 runs (spin-polarised): from 49 s (22 atoms, 120 k-points) to 8.3 min (110 atoms, 20 k-points, cell with vacuum) on 16 vCPUs (AMD EPYC), summing to 49 min.", "r²SCAN single point with band energies, 6 runs (spin-polarised): from 14 s (22 atoms, 3×3×3 k-mesh, bands at 1 k-point) to 11 min (110 atoms, 20 k-points, bands at 17 k-points, cell with vacuum) on 16 vCPUs (AMD EPYC), summing to 33 min.", "HSE06 single point with band energies (22 atoms, 3×3×3 k-mesh, bands at 1 k-point, spin-polarised): 68 s on 16 vCPUs (AMD EPYC).", "HSE06 single point, 4 runs (spin-polarised, cell with vacuum): from 4.5 min (44 atoms, 9 k-points) to 11 min (66 atoms, 6 k-points) on 16 vCPUs (AMD EPYC), summing to 32 min.", "Together these used 45 vCPU-hours.", "These runs were for 4 cuts of its faces together."]}}